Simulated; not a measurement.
{"fragment": "N2H4", "formula": "H4N2", "covered_by": "acac*, 3 in the cell, or 1.9 a nm²", "abbreviations": {"acac": "acetylacetonate, C5H7O2"}, "face": "Ru(0001)", "about": "Part of a network of reactions for the thermal atomic layer deposition of Ru on itself. The slab was cut from the crystal at rev-vdW-DF2's lattice (a = 2.711, c = 4.276 Å), and is 6.4 Å thick, with its lowest 50% of atoms held. In rev-vdW-DF2's tests of this slab with Cl, CO and an adatom, a finer k-mesh than the energies' moved an energy of adsorption by up to 0.01 eV (0.5%), a wider cell (where the site was the same) by 0.01 eV (0.6%), and more held layers by 0.07 eV (3.3%), where the percentages are of those energies' mean size.", "method": "Plane-wave PAW DFT in our DFT code. rev-vdW-DF2 made the structures and vibrations, from starts that learned potentials proposed, and r²SCAN+rVV10, optB88-vdW and RPBE are single points on those structures. optB88-vdW is close kin to rev-vdW-DF2, so their agreement shows little. RPBE has no dispersion, so it binds large fragments too weakly, to the slab and to each other. A star marks what is adsorbed. Energies are electronic, with no zero-point energy unless they say so. PET-MAD ran with D3 dispersion. The slab is Ru100, with its lowest 50 atoms held, in a cell of 1.59 nm² by 25 Å, with a dipole correction. Its k-mesh is 2×2 shifted for structures and 3×3 shifted for energies, which are extrapolated from a Gaussian smearing of 0.2 eV. Each energy had a search for lower electronic states. rev-vdW-DF2's also tested for a magnet, and the other methods have spin only where it found one. In a bond or a structure the slab's atoms are marked (s) and the layer's (l), and z is from the slab's highest atom under the layer alone. Atoms count as bonded within 1.22 times the sum of their covalent radii plus 0.1 Å, and hollows of different stacking aren't told apart. Wavenumbers are with the slab held still, so by the reduced mass the stretch of a bond to one of its atoms is too low, by up to about half where that atom is much the lighter. The layer is held still too, so the stretch of a heavy atom's bond to one of its light atoms can be several times too low. The layer's copies are spectators, and whatever the equation names is added to them. Every structure has that same count, which stay whole on the slab but are arranged anew, and its energy is taken against the layer alone, as its own search arranged it, which needn't be the lowest way. What is added can squeeze the spectators into the rest of a small cell, which can cost more than on a wide face at this coverage. Only a metal atom that is added, bare or in a complex, may bond to spectators, and not if one of its ligands is their like. Any other bond to one counts as another species, and so as another step. Whether such a layer would form, or last at a process's temperature, isn't tested here.", "the_layer_alone_in_rev-vdW-DF2": {"copies_by_their_bonds": {"C to 1 Ru (×2); C to 2 Ru; O to 2 Ru (×2)": 3}}, "known_errors": ["Against 9 binding energies of H, O and small molecules on Ru, Rh and Ir, derived from measurements, the mean absolute error was 0.33 eV (29% of the mean size) in rev-vdW-DF2, 0.49 (43%) in r²SCAN+rVV10, 0.33 (29%) in optB88-vdW and 0.29 (25%) in RPBE. In rev-vdW-DF2, all of them were too strong. RPBE's error is mostly that of NH₃ and two alkanes, which it binds too weakly or not at all. In rev-vdW-DF2, 7 differences between them of over 0.2 eV (0.61 on average) were 25% off, and 100% had the right sign. So rev-vdW-DF2 missed our pass mark (0.2 eV and 25%, with differences under 50% off and 85% right in sign). Trends between faces are barely tested. No measured case had a halogen, a precursor or a large ligand, or was on Mo or a compound.", "That check is of clean faces. Among spectators only two values were checked, water's binding among O on Ru and CO's barrier to burning among O on Rh (with 0.44 of a layer, against the measured 0.5), and the mean absolute error was 0.18 eV (20% of the mean size) in rev-vdW-DF2, 0.33 (37%) in r²SCAN+rVV10, 0.18 (21%) in optB88-vdW and 0.27 (30%) in RPBE. These are too few for a pass.", "A lower arrangement may exist. A fragment that is no step's reactant has seldom had such a start.", "Of 161 random states and tops on covered faces, a search twice as long from another seed found one lower by over 0.1 eV for 29 (18%), by 1.12 eV at most, and only a higher one for 25. It found one for 1 of the 2 that had none.", "In 14 random cases with no spin in the narrower cells, VASP's r²SCAN+rVV10 gave the saddles' heights over their two ends within 0.008 eV of this program's on average (1.0% of their mean size), and 0.04 eV at worst."], "search": "The learned potential PET-MAD relaxed 73 starts, and then 48 changes to the lowest. Another learned potential relaxed the lowest again. DFT relaxed 4 of the proposed structures.", "reaction": "N2H4(g) → N2H4*", "its_energy_eV": {"covered": {"rev-vdW-DF2": -2.28, "r²SCAN+rVV10": -2.5, "optB88-vdW": -2.31, "RPBE": -1.16, "range": "1.34 eV, 65% of their mean size (0.22 eV without RPBE)", "signs": "agree"}, "clean": {"rev-vdW-DF2": -1.74, "r²SCAN+rVV10": -1.91, "optB88-vdW": -1.68, "RPBE": -0.78}}, "rise_from_the_clean_face_eV": {"rev-vdW-DF2": -0.54, "r²SCAN+rVV10": -0.59, "optB88-vdW": -0.64, "RPBE": -0.37, "range": "0.27 eV, 50% of their mean size (0.10 eV without RPBE)", "signs": "agree"}, "in_rev-vdW-DF2": {"bonded": "N to 1 Ru (×2)", "bonded_on_the_clean_face": "N to 1 Ru (×2)", "bonds_to_the_slab_Å": {"N1–Ru(s)": [2.16], "N4–Ru(s)": [2.16]}, "own_bonds_Å": {"N1–H2": 1.03, "N1–H3": 1.03, "N1–N4": 1.47, "N4–H5": 1.03, "N4–H6": 1.03}, "bader_charge_e": 0.33, "bader_charges_e": {"N1": -0.71, "H2": 0.43, "H3": 0.45, "N4": -0.7, "H5": 0.44, "H6": 0.43}, "work_function_eV": {"the_layer_alone": 4.08, "with_it": 3.58}, "wavenumbers_cm-1": "193 218 242 375 478 654 670 893 1100 1118 1154 1361 1496 1521 3199 3209 3304 3345", "to_the_nearest_spectators_Å": ["H5–O(l) 1.92", "H3–O(l) 2.07", "N4–O(l) 3.03"], "structure_Å": "N1 0.00 0.00 1.94; H2 0.57 -0.72 2.41; H3 -0.92 0.16 2.37; N4 0.74 1.27 1.93; H5 1.66 1.13 2.37; H6 0.17 1.99 2.41; Ru(s) -0.24 -0.55 -0.13; Ru(s) 1.07 1.73 -0.15; O(l) 3.33 0.52 1.65; O(l) -1.95 1.89 1.90; O(l) 1.07 4.27 1.65"}, "notes": ["Some of the clean face's values are from a cell of another width."], "run_times": ["a search for a fragment's layers with the learned potential PET-MAD (226 atoms): 8,138 s on 16 vCPUs (AMD EPYC).", "anneals by molecular dynamics, and relaxations with a learned potential, and not DFT (142 atoms): 126 s on one shared H100.", "relaxations with a learned potential, and not DFT, 2 runs (142 to 148 atoms): 2 to 3 s each on one shared H100.", "rev-vdW-DF2 relaxation of a slab in our DFT code, 8 runs (142 to 148 atoms): 191 to 1,647 s each on 16 vCPUs (AMD EPYC, Intel Xeon).", "rev-vdW-DF2 single point on a slab in our DFT code, with a search for lower electronic states, 4 runs (142 to 148 atoms): 81 to 3,113 s each on 16 vCPUs (AMD EPYC, Intel Xeon).", "a search for a fragment's poses with the learned potential PET-MAD (106 atoms): 143 s on 16 vCPUs (AMD EPYC).", "a search for a fragment's poses among spectators with the learned potential PET-MAD (148 atoms): 864 s on 16 vCPUs (AMD EPYC).", "r²SCAN+rVV10 single point on a slab in our DFT code, with a search for lower electronic states, 2 runs (142 to 148 atoms): 417 to 602 s each on 16 vCPUs (AMD EPYC, Intel Xeon).", "optB88-vdW single point on a slab in our DFT code, with a search for lower electronic states, 2 runs (142 to 148 atoms): 172 to 227 s each on 16 vCPUs (AMD EPYC, Intel Xeon).", "RPBE single point on a slab in our DFT code, with a search for lower electronic states, 2 runs (142 to 148 atoms): 133 to 222 s each on 16 vCPUs (AMD EPYC).", "rev-vdW-DF2 force constants of an adsorbate by finite differences in our DFT code (148 atoms): 2,647 s on 16 vCPUs (Intel Xeon)."]}